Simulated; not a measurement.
{"formula": "TlMnGaSe3", "space_group": "P2_1/m", "property": "electric field gradients and quadrupole couplings", "method": {"name": "r²SCAN+rVV10", "program": "dft", "known_error": "In our tests on 74 crystals, none a known magnet or with a U, 83 quadrupole couplings lay typically 10% from the measured ones, but small ones can be far off, and in four salts with nearly degenerate d orbitals Fe's Mössbauer splittings were mostly 1.6 to 3 times too large."}, "notes": ["The gradients are for atoms at rest. Vzz is the tensor's principal value of largest size. A coupling is the size of eQVzz/h, for the isotope's tabulated quadrupole moment Q (Stone, IAEA, INDC(NDS)-0833, 2021). A site's number counts its element's sites in the structure's order.", "Spin–orbit coupling is left out, which can move the gradients at and beside Tl. In our tests it moved some heavy elements' by next to nothing, and Bi's in Bi₂Se₃ by over half.", "We haven't compared a gradient at Tl with measurement, so the known error doesn't cover it.", "The gradients are those of the magnetic state, whose order, uneven filling of the orbitals or slight distortion can give a site a gradient or an asymmetry that the structure's symmetry forbids. Where it makes a site's atoms differ, the largest is given. An NQR line leaves out the hyperfine field of that order, which would split it.", "The remaining notes are on the crystal's structure and ground state.", "Without a U, the gap in r²SCAN+rVV10 of a compound with moments on an open d shell can be several times too narrow.", "r²SCAN+rVV10 can choose the wrong magnetic order, or give one to a crystal that really has none."], "caution": "Some of these results are doubtful; see the notes after them.", "values": {"sites": {"Tl": {"Vzz_1e21_V_per_m2": 13.6, "asymmetry": 0.55}, "Mn": {"Vzz_1e21_V_per_m2": 1.09, "asymmetry": 0.45, "isotope": "55Mn", "quadrupole_coupling_size_MHz": 8.7, "highest_NQR_line_MHz": 2.52}, "Ga": {"Vzz_1e21_V_per_m2": -7.73, "asymmetry": 0.43, "Vzz_axis": "towards a neighbouring Se", "isotope": "69Ga", "quadrupole_coupling_size_MHz": 32.0, "highest_NQR_line_MHz": 16.5}, "Se1": {"Vzz_1e21_V_per_m2": 25.6, "asymmetry": 0.06}, "Se2": {"Vzz_1e21_V_per_m2": -8.1, "asymmetry": 0.58}, "Se3": {"Vzz_1e21_V_per_m2": 5.38, "asymmetry": 0.99}}}, "structure": {"cell": {"a": 7.851, "b": 3.819, "c": 11.16, "beta": 111.44}, "sites": [["Tl", "2e", 0.0055, 0.25, 0.2156], ["Mn", "2e", 0.564, 0.25, 0.4038], ["Ga", "2e", 0.4559, 0.25, 0.8693], ["Se", "2e", 0.2379, 0.25, 0.6619], ["Se", "2e", 0.3342, 0.25, 0.0508], ["Se", "2e", 0.6848, 0.25, 0.6441]], "relaxed_in": "r²SCAN+rVV10", "starting_structure": "a calculated one from the Alexandria database"}, "ground_state": {"method": "r²SCAN+rVV10", "program": "dft", "energy_above_hull_meV_per_atom": 86, "magnetic_order": "antiferromagnetic"}, "notes_on_the_results": {"notes": ["By Löwdin's projections, Ga's p orbital along the axis of Vzz holds 0.62 electrons, and the two across it 0.56 each on average. These counts move charge from anions to cations, so they compare only between sites with like neighbours, and to about 0.03 electron. In our tests an imbalance of under 0.2 electron followed the gradient poorly.", "Where the asymmetry is near 1, Vzz's sign and axis say little."]}, "run_times": {"this_property": ["r²SCAN+rVV10 single point with electric field gradients (12 atoms, 120 k-points, spin-polarised): 34 s on 16 vCPUs (AMD EPYC).", "r²SCAN+rVV10 single point (12 atoms, 120 k-points, spin-polarised): 32 s on 16 vCPUs (AMD EPYC).", "Together these used 18 vCPU-minutes."]}}